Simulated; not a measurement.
{"formula": "Sr4As2Te", "space_group": "Fd-3m", "property": "phonon spectrum", "method": {"name": "harmonic phonons by finite displacements in r²SCAN+rVV10", "program": "The DFT code for the forces and phonopy 4.13 for the interpolation, with our own scripts for the force constants and sums", "known_error": "In our tests of r²SCAN on insulators without moments, the highest optical frequency at Γ, without any longitudinal shift, was typically 1.3% from the measured one (91 crystals) and the entropy at 298 K 1.2% (62), with nine in ten within about 6 and 4%, but one soft polar mode was 30% too low."}, "notes": ["The force constants are from frozen waves at 3 distinct wavevectors, on a superlattice that is at least 18 Å across.", "The LO–TO splitting is from Born charges and ε∞ found by perturbation theory with r²SCAN.", "The optical frequencies at Γ are without the shift of the longitudinal modes.", "The sums over the modes are given whether or not the crystal survives to each temperature, and leave out anharmonicity and thermal expansion.", "An instability between the calculated wavevectors could be missed, as could a weak one to a uniform strain.", "The Debye temperature is that of a Debye spectrum with the same mean frequency, and can lie far from the usual one, which rests on the sound waves.", "The dispersion's lines are in the reciprocal axes of the conventional cell, and run from Γ up to the wave that doubles the primitive cell. A point with * is interpolated, which is least sure for the lowest branches, and can make a real mode imaginary. At ζ = 0 the longitudinal modes have their shift for that direction.", "The values leave out spin–orbit coupling.", "The remaining notes are on the crystal's structure and ground state.", "The gap in r²SCAN+rVV10 is typically 20 to 30% too narrow, by our tests."], "structure": {"origin_choice": 2, "cell": {"a": 13.2}, "sites": [["Sr", "32e", 0.2333, 0.2333, 0.2333], ["As", "16c", 0, 0, 0], ["Te", "8b", 0.375, 0.375, 0.375]], "relaxed_in": "r²SCAN+rVV10", "starting_structure": "a calculated one from the Alexandria database"}, "values": {"has_imaginary_modes": false, "highest_frequency_cm-1": 195, "optical_frequencies_at_gamma_cm-1": [47, 47, 47, 52, 52, 52, 61, 61, 61, 91, 91, 91, 98, 98, 99, 99, 121, 121, 121, 129, 129, 129, 137, 139, 139, 139, 143, 143, 146, 146, 146, 156, 156, 156, 169, 169, 169, 169, 183], "highest_longitudinal_frequency_at_gamma_cm-1": 195, "frequencies_at_zone_boundary_cm-1": {"L": [22, 22, 37, 37, 41, 56, 57, 57, 70, 77, 79, 79, 80, 80, 85, 96, 99, 99, 101, 101, 118, 118, 122, 125, 125, 133, 138, 141, 141, 144, 144, 151, 151, 152, 152, 153, 165, 168, 168, 175, 188, 190], "X": [25, 25, 36, 36, 61, 61, 66, 66, 75, 75, 76, 76, 76, 76, 88, 88, 97, 97, 101, 101, 109, 109, 125, 125, 128, 128, 141, 141, 141, 141, 145, 145, 159, 159, 160, 160, 167, 167, 167, 167, 184, 184]}, "dispersion_cm-1": {"(ζ, 0, 0)": {"ζ = 0": [0, 0, 0, 47, 47, 47, 52, 52, 54, 61, 61, 61, 91, 91, 91, 98, 98, 99, 99, 121, 121, 121, 129, 129, 129, 137, 139, 139, 139, 143, 143, 146, 146, 146, 156, 156, 169, 169, 169, 169, 183, 195], "ζ = 1/2*": [20, 20, 38, 40, 40, 56, 58, 62, 62, 62, 62, 64, 88, 92, 92, 97, 97, 98, 100, 113, 113, 117, 119, 129, 129, 133, 140, 141, 141, 142, 144, 144, 148, 153, 157, 157, 165, 169, 169, 173, 185, 189], "ζ = 1": [25, 25, 36, 36, 61, 61, 66, 66, 75, 75, 76, 76, 76, 76, 88, 88, 97, 97, 101, 101, 109, 109, 125, 125, 128, 128, 141, 141, 141, 141, 145, 145, 159, 159, 160, 160, 167, 167, 167, 167, 184, 184]}, "(ζ, ζ, 0)": {"ζ = 0": [0, 0, 0, 47, 47, 47, 52, 52, 54, 61, 61, 61, 91, 91, 91, 98, 98, 99, 99, 121, 121, 121, 129, 129, 129, 137, 139, 139, 139, 143, 143, 146, 146, 146, 156, 156, 169, 169, 169, 169, 183, 195], "ζ = 1/2*": [19, 31, 39, 43, 48, 56, 56, 59, 61, 62, 67, 78, 84, 91, 95, 95, 97, 99, 100, 105, 106, 119, 124, 125, 128, 133, 138, 139, 140, 144, 144, 146, 151, 152, 155, 157, 164, 168, 170, 176, 185, 189], "ζ = 1": [25, 25, 36, 36, 61, 61, 66, 66, 75, 75, 76, 76, 76, 76, 88, 88, 97, 97, 101, 101, 109, 109, 125, 125, 128, 128, 141, 141, 141, 141, 145, 145, 159, 159, 160, 160, 167, 167, 167, 167, 184, 184]}, "(ζ, ζ, ζ)": {"ζ = 0": [0, 0, 0, 47, 47, 47, 52, 52, 54, 61, 61, 61, 91, 91, 91, 98, 98, 99, 99, 121, 121, 121, 129, 129, 129, 137, 139, 139, 139, 143, 143, 146, 146, 146, 156, 156, 169, 169, 169, 169, 183, 195], "ζ = 1/4*": [13, 13, 38, 44, 44, 44, 57, 57, 61, 62, 62, 66, 89, 89, 93, 99, 99, 99, 99, 107, 119, 119, 127, 127, 127, 134, 138, 141, 141, 145, 145, 145, 145, 150, 155, 155, 166, 168, 168, 173, 185, 193], "ζ = 1/2": [22, 22, 37, 37, 41, 56, 57, 57, 70, 77, 79, 79, 80, 80, 85, 96, 99, 99, 101, 101, 118, 118, 122, 125, 125, 133, 138, 141, 141, 144, 144, 151, 151, 152, 152, 153, 165, 168, 168, 175, 188, 190]}}, "density_of_states": {"bin_width_cm-1": 10, "percent_of_modes": [0, 1, 3, 5, 3, 7, 7, 4, 5, 12, 4, 4, 8, 6, 11, 8, 7, 3, 4, 1]}, "mean_frequency_cm-1": 110, "mean_frequency_by_element_cm-1": {"Sr": 109, "As": 130, "Te": 77}, "debye_temperature_of_the_mean_frequency_K": 212, "widest_gap_cm-1": 7, "branch_groups": [{"branches": 40, "range_cm-1": [0, 176], "kinetic_energy_percent": {"Sr": 58, "As": 27, "Te": 15}}, {"branches": 2, "range_cm-1": [183, 195], "kinetic_energy_percent": {"As": 67, "Sr": 32}}], "zero_point_energy_meV_per_atom": 20.5, "vibrational_free_energy_meV_per_atom": {"50 K": 19, "100 K": 12, "200 K": -16, "298 K": -56, "600 K": -224, "1000 K": -505}, "vibrational_entropy_J_per_K_mol_atoms": {"50 K": 7.8, "100 K": 19.1, "200 K": 34.3, "298 K": 43.9, "600 K": 61.1, "1000 K": 73.8}, "isochoric_heat_capacity_J_per_K_mol_atoms": {"50 K": 12.1, "100 K": 19.9, "200 K": 23.5, "298 K": 24.3, "600 K": 24.8, "1000 K": 24.9}, "isochoric_specific_heat_at_298_K_J_per_g_K": 0.271, "mean_on_site_force_constant_N_per_m": {"Sr": 70, "As": 84, "Te": 55}, "rms_displacement_along_one_axis_at_298_K_Å": {"Sr": 0.14, "As": 0.138, "Te": 0.151}, "rms_displacement_along_one_axis_at_0_K_Å": {"Sr": 0.048, "As": 0.048, "Te": 0.047}}, "ground_state": {"method": "r²SCAN+rVV10", "program": "dft", "energy_above_hull_meV_per_atom": 102, "magnetic_order": "none"}, "notes_on_the_results": {"notes": ["The zone's boundary is listed only where a wave doubles the cell. The softest mode there has 59% of its kinetic energy on Sr, 25% on As and 16% on Te, and moves the atoms mostly across the wavevector.", "The remaining notes are on the crystal's structure and ground state.", "The crystal's relaxation began in space group I4_1/amd with 14 atoms in the primitive cell, and ended within 0.03 Å of the higher symmetry of space group Fd-3m."]}, "run_times": {"this_property": ["r²SCAN+rVV10 single point (14 atoms, 4×4×4 k-mesh): 20 s on 4 vCPUs (AMD EPYC).", "r²SCAN+rVV10 single point, 14 runs: from 22 s (14 atoms, 4×4×4 k-mesh) to 50 s (28 atoms, 32 k-points) on 16 vCPUs, summing to 9.2 min.", "r²SCAN DFPT permittivity and Born charges with their ground state (14 atoms, 3×3×3 k-mesh, further k-points of its own for the field's response): 28 s on 16 vCPUs (AMD EPYC).", "phonopy, phonon spectrum and thermal properties from given force constants (14 atoms): 2 s on 4 vCPUs (AMD EPYC).", "phonopy, phonon density of states from given force constants (14 atoms): 2 s on 4 vCPUs (AMD EPYC).", "phonopy, phonon dispersion from given force constants (14 atoms): 2 s on 4 vCPUs (AMD EPYC).", "Together these used 2.6 vCPU-hours."]}}